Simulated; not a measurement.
{"formula": "Ba5Bi3O", "space_group": "I4/mcm", "property": "Raman spectrum", "method": {"name": "harmonic modes at Γ, from force constants by displacements in r²SCAN+rVV10", "program": "The DFT code, with our own scripts for the modes and their symmetries", "known_error": "In our tests on 11 magnets with a gap, ten of them with a U, half of 62 measured Raman lines were met within 1.2%, and nine in ten within 3.8%."}, "notes": ["Only a few kinds of bond are examined in naming a mode's motion, so it may also stretch others.", "The magnetic order has less symmetry than the atoms, and the modes are averaged over its domains, so any splitting that it causes is left out.", "Scattering by magnons is left out.", "The vibrations are calculated without spin–orbit coupling, which can shift them with such heavy atoms.", "The remaining notes are on the crystal's structure and ground state.", "The ground state's band edges weren't searched for again with spin–orbit coupling, so its gap with that may be too wide. The ground state's two gaps alone don't show whether spin–orbit coupling has inverted the bands.", "Without spin–orbit coupling, the gap in r²SCAN+rVV10 of a compound of Pb, Bi or Po can be far wider than the real one, as it is in PbTe and Bi₂Te₃.", "With spin–orbit coupling a gap in r²SCAN+rVV10 is usually too narrow, unless the bands are inverted, so it needn't be nearer the real one than the gap without.", "r²SCAN+rVV10 can choose the wrong magnetic order, or give one to a crystal that really has none."], "values": {"lines_allowed_by_symmetry": 15, "strongest_line_cm-1": null, "strongest_line_percent_of_area": null, "strongest_line_efficiency_1e-9_per_cm_per_sr": null, "total_efficiency_1e-9_per_cm_per_sr": null, "lines": [{"frequency_cm-1": 42, "symmetry": "Eg", "kinetic_energy_and_motion": "Ba 61%, Bi 36%"}, {"frequency_cm-1": 52, "symmetry": "B2g", "kinetic_energy_and_motion": "Ba 54%, Bi 44%"}, {"frequency_cm-1": 56, "symmetry": "Eg", "kinetic_energy_and_motion": "Bi 97%"}, {"frequency_cm-1": 58, "symmetry": "B1g", "kinetic_energy_and_motion": "Ba 55%, Bi 45%"}, {"frequency_cm-1": 67, "symmetry": "A1g", "kinetic_energy_and_motion": "Bi 87%"}, {"frequency_cm-1": 68, "symmetry": "Eg", "kinetic_energy_and_motion": "Ba 86%"}, {"frequency_cm-1": 71, "symmetry": "B1g", "kinetic_energy_and_motion": "Bi 55%, Ba 45%"}, {"frequency_cm-1": 75, "symmetry": "Eg", "kinetic_energy_and_motion": "Bi 50%, Ba 49%"}, {"frequency_cm-1": 86, "symmetry": "B2g", "kinetic_energy_and_motion": "Bi 52%, Ba 47%"}, {"frequency_cm-1": 90, "symmetry": "Eg", "kinetic_energy_and_motion": "Ba 96%"}, {"frequency_cm-1": 105, "symmetry": "A1g", "kinetic_energy_and_motion": "Ba 88%"}, {"frequency_cm-1": 113, "symmetry": "B2g", "kinetic_energy_and_motion": "Ba 96%"}, {"frequency_cm-1": 140, "symmetry": "A1g", "kinetic_energy_and_motion": "Ba 99%"}, {"frequency_cm-1": 285, "symmetry": "Eg", "kinetic_energy_and_motion": "O 95%; stretches Ba–O"}, {"frequency_cm-1": 310, "symmetry": "B2g", "kinetic_energy_and_motion": "O 97%; stretches Ba–O"}], "optical_modes_by_where_symmetry_allows_them": {"Raman": "3A1g + 2B1g + 4B2g + 6Eg", "infrared": "5A2u + 8Eu", "neither Raman nor infrared": "2A1u + 3A2g + 3B1u + B2u"}}, "structure": {"cell": {"a": 9.3, "c": 15.952}, "sites": [["Ba", "4c", 0, 0, 0], ["Ba", "16l", 0.1508, 0.6508, 0.1538], ["Bi", "4a", 0, 0, 0.25], ["Bi", "8h", 0.3625, 0.8625, 0], ["O", "4b", 0, 0.5, 0.25]], "relaxed_in": "r²SCAN+rVV10", "starting_structure": "a calculated one from the Alexandria database"}, "ground_state": {"method": "r²SCAN+rVV10", "program": "dft", "energy_above_hull_meV_per_atom": 4, "magnetic_order": "antiferromagnetic"}, "notes_on_the_results": {"notes": ["The lines' areas aren't calculated. The DFT code gives a magnet's only in a GGA, and in PBEsol without a U this one has no gap, or almost none.", "A separate calculation of its harmonic spectrum, by frozen waves, found no imaginary mode at its own wavevectors."]}, "run_times": {"this_property": ["r²SCAN+rVV10 finite-difference Γ-point phonons with their ground state (36 atoms, 32 k-points, spin-polarised): 2.4 h on 16 vCPUs (AMD EPYC).", "PBEsol single point (36 atoms, 8 k-points, spin-polarised): 59 s on 4 vCPUs (Intel Xeon 6975P-C).", "Together these used 39 vCPU-hours."]}}